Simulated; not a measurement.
{"fragment": "Ir(CH2CHCH2)(CO)2", "formula": "IrC5H5O2", "face": "IrAl(110)", "about": "Part of a network of reactions for the thermal atomic layer deposition of IrAl on itself. The slab was cut from the crystal at rev-vdW-DF2's lattice (a = 3.006 Å), and is 6.5 Å thick, with its lowest 50% of atoms held and Al and Ir outermost. In rev-vdW-DF2 it had the lowest surface energy, by only 1 to 3%, of 8 endings of 5 low-index faces that aren't polar, each in its smallest cell, at chemical potentials midway between those of the film's equilibria with its two neighbouring solids. In rev-vdW-DF2's tests of this slab with Cl, CO and an adatom, a finer k-mesh than the energies' moved an energy of adsorption by up to 0.04 eV (2.2%), a wider cell (where the site was the same) by 0.02 eV (1.0%), and more held layers by 0.08 eV (4.1%), where the percentages are of those energies' mean size.", "method": "Plane-wave PAW DFT. rev-vdW-DF2 made the structures and vibrations, from starts that learned potentials proposed, and r²SCAN+rVV10, optB88-vdW and RPBE are single points on those structures. optB88-vdW is close kin to rev-vdW-DF2, so their agreement shows little, and RPBE has no dispersion, so it binds large fragments too weakly. A star marks what is adsorbed. Each fragment is alone in its cell on a clean face, where a film that grows is crowded and rough. Energies are electronic, with no zero-point energy unless they say so. The slab is Al32Ir32, with its lowest 32 atoms held, in a cell of 1.02 nm² by 25 Å, with a dipole correction. Its k-mesh is 2×2 shifted for structures and 3×3 for energies, which are extrapolated from a Gaussian smearing of 0.2 eV. Each energy had a search for lower electronic states. rev-vdW-DF2's also tested for a magnet, and the other methods have spin only where it found one. Free molecules and solids were relaxed in rev-vdW-DF2 too, in cells and meshes of their own, and each method has one cutoff for them and the slab. Atoms count as bonded within 1.22 times the sum of their covalent radii plus 0.1 Å, and hollows of different stacking aren't told apart. Wavenumbers are with the slab held still, so by the reduced mass the stretch of a bond to one of its atoms is too low, by up to about half where that atom is much the lighter.", "search": "The learned potential PET-MAD relaxed 112 starts, which were made by docking it at random sites. It then tried 96 changes to the lowest. Another learned potential relaxed 144 more starts. DFT relaxed 5 of the proposed structures.", "known_errors": ["Against 9 binding energies of H, O and small molecules on Ru, Rh and Ir, derived from measurements, the mean absolute error was 0.33 eV (29% of the mean size) in rev-vdW-DF2, 0.49 (43%) in r²SCAN+rVV10, 0.33 (29%) in optB88-vdW and 0.29 (25%) in RPBE. In rev-vdW-DF2, all of them were too strong. RPBE's error is mostly that of NH₃ and two alkanes, which it binds too weakly or not at all. In rev-vdW-DF2, 7 differences between them of over 0.2 eV (0.61 on average) were 25% off, and 100% had the right sign. So rev-vdW-DF2 missed our pass mark (0.2 eV and 25%, with differences under 50% off and 85% right in sign). Trends between faces are barely tested. No measured case had a halogen, a precursor or a large ligand, or was on Mo or a compound.", "In all 26 whole reactions that were checked against tabulated enthalpies (of metal halides, carbonyls and RuO₄), all four methods put the way from the gaseous precursor to the film too far uphill, by a mean 1.6 to 1.9 eV a molecule (47% to 57% of the mean size). Their spread doesn't show this error, and how it's shared among the steps is unknown.", "A random 75 early fragments were searched again, about three times as hard and from another seed. In rev-vdW-DF2 that found a state over 0.1 eV lower (3% of a mean formation energy) in 6 of them, by at most 0.8 eV. The larger ones among them had had about 50 to 65 starts on PET-MAD, where later ones have 112."], "first_starts_that_became_something_else_on_PET-MAD": {"Ir(CH2CHCH2)(CO)* + CO*": 3}, "formation_energy_eV": {"reaction": "Ir(solid) + 5 CH4(g) + 2 H2O(g) → Ir(CH2CHCH2)(CO)2* + 9.5 H2(g)", "rev-vdW-DF2": 4.65, "r²SCAN+rVV10": 5.17, "optB88-vdW": 4.5, "RPBE": 6.15, "range": "1.65 eV, 32% of their mean size (0.67 eV without RPBE)", "signs": "agree"}, "in_rev-vdW-DF2": {"bonded": "Ir to 1 Al and 2 Ir; C to 1 Ir (×2)", "bonds_to_the_slab_Å": {"Ir1–Al(s)": [2.45], "Ir1–Ir(s)": [2.81, 2.81], "C10–Ir(s)": [1.97], "C12–Ir(s)": [1.97]}, "own_bonds_Å": {"Ir1–C2": 2.18, "Ir1–C5": 2.15, "C2–C5": 1.42, "Ir1–C7": 2.18, "C5–C7": 1.42, "Ir1–C10": 2.1, "C10–O11": 1.19, "Ir1–C12": 2.1, "C12–O13": 1.19}, "bader_charge_e": -0.67, "bader_charges_e": {"Ir1": -0.03, "C2": -0.12, "C5": -0.06, "C7": -0.12, "C10": 0.78, "O11": -1.1, "C12": 0.78, "O13": -1.1}, "work_function_eV": {"clean": 5.22, "with_it": 4.75}, "d_band_centre_of_the_bonded_atoms_when_clean_eV": -1.69, "largest_move_of_a_slab_atom_Å": 0.23, "wavenumbers_cm-1": "55 62 64 80 100 112 130 148 224 231 359 375 385 396 418 454 468 470 523 531 776 780 896 939 950 978 1002 1192 1205 1374 1447 1469 1780 1797 3027 3028 3056 3113 3115", "poses_and_their_eV_above_it_on_the_structures_mesh": [["Ir to 2 Al and 2 Ir; C to 1 Ir (×3)", -0.04], ["Ir to 1 Al and 2 Ir; C to 1 Ir (×2)", 0.0], ["Ir to 1 Al and 2 Ir; C to 1 Ir (×2)", 0.09], ["Ir to 2 Al and 2 Ir; C to 1 Ir (×4)", 0.3]], "structure_Å": "Ir1 0.00 0.00 2.03; C2 1.48 0.45 3.58; H3 2.40 0.95 3.28; H4 0.90 0.96 4.36; C5 1.36 -0.95 3.39; H6 2.15 -1.50 2.88; C7 0.08 -1.55 3.57; H8 -0.06 -2.59 3.26; H9 -0.60 -1.19 4.35; C10 -0.24 2.09 1.92; O11 -0.43 2.81 2.84; C12 -2.04 -0.48 1.92; O13 -2.78 -0.55 2.84; Al(s) 0.96 -0.68 -0.11; Ir(s) -0.07 1.89 -0.03; Ir(s) -1.81 -0.56 -0.04"}, "run_times": ["a search for a fragment's poses with the learned potential PET-MAD (77 atoms): 963 s on 16 vCPUs (Intel Xeon).", "relaxations with a learned potential, and not DFT (77 atoms): 33 s on one shared H100.", "rev-vdW-DF2 relaxation of a slab, 6 runs (64 to 77 atoms): 18 to 566 s each on 16 vCPUs (AMD EPYC, Intel Xeon).", "rev-vdW-DF2 single point on a slab, with a search for lower electronic states, 4 runs (64 to 77 atoms): 13 to 230 s each on 16 vCPUs (AMD EPYC, Intel Xeon).", "r²SCAN+rVV10 single point on a slab, with a search for lower electronic states, 2 runs (64 to 77 atoms): 79 to 104 s each on 16 vCPUs (AMD EPYC).", "optB88-vdW single point on a slab, with a search for lower electronic states, 2 runs (64 to 77 atoms): 30 to 37 s each on 16 vCPUs (AMD EPYC).", "RPBE single point on a slab, with a search for lower electronic states, 2 runs (64 to 77 atoms): 19 to 31 s each on 16 vCPUs (AMD EPYC).", "rev-vdW-DF2 force constants of an adsorbate by finite differences in the DFT code, 3 runs (77 atoms): 310 to 389 s each on 16 vCPUs (AMD EPYC, Intel Xeon)."]}